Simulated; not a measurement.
{"formula": "Au", "space_group": "Fm-3m", "property": "phonon spectrum", "method": {"name": "harmonic phonons by finite displacements in r²SCAN", "program": "The DFT code for the forces and phonopy 4.13 for the interpolation, with our own scripts for the force constants and sums", "known_error": "In our tests on crystals that r²SCAN makes metals without moments, the entropy at 298 K was typically 2% from the measured one and at worst 13% too low (13 crystals), the highest optical frequency at Γ, without any longitudinal shift, typically 4% and at worst 14% (14), and the zone's boundary wasn't tested."}, "notes": ["The force constants are from frozen waves at 8 distinct wavevectors, on a superlattice that is at least 11 Å across.", "The electrons are smeared by 0.15 eV, which weakens any anomaly that comes from the Fermi surface.", "The sums over the modes are given whether or not the crystal survives to each temperature, and leave out anharmonicity, thermal expansion and the electrons' part.", "The k-points can move a metal's low modes far: in our tests a denser mesh raised one by half in one metal, and made a large imaginary one real in another.", "An instability that the Fermi surface causes between the calculated wavevectors could be missed, as could a weak one to a uniform strain.", "The Debye temperature is that of a Debye spectrum with the same mean frequency, and can lie far from the usual one, which rests on the sound waves.", "The dispersion's lines are in the reciprocal axes of the conventional cell, and run from Γ up to the wave that doubles the primitive cell. A point with * is interpolated, which is least sure for the lowest branches, and can make a real mode imaginary.", "The values leave out spin–orbit coupling."], "values": {"has_imaginary_modes": false, "highest_frequency_cm-1": 142, "frequencies_at_zone_boundary_cm-1": {"L": [54, 54, 142], "X": [79, 79, 138]}, "dispersion_cm-1": {"(ζ, 0, 0)": {"ζ = 0": [0, 0, 0], "ζ = 1/4*": [24, 24, 57], "ζ = 1/2": [49, 49, 103], "ζ = 3/4*": [71, 71, 130], "ζ = 1": [79, 79, 138]}, "(ζ, ζ, 0)": {"ζ = 0": [0, 0, 0], "ζ = 1/4*": [25, 34, 81], "ζ = 1/2": [50, 77, 120], "ζ = 3/4*": [69, 98, 120], "ζ = 1": [79, 79, 138]}, "(ζ, ζ, ζ)": {"ζ = 0": [0, 0, 0], "ζ = 1/8*": [17, 17, 52], "ζ = 1/4": [34, 34, 98], "ζ = 3/8*": [49, 49, 130], "ζ = 1/2": [54, 54, 142]}}, "density_of_states": {"bin_width_cm-1": 10, "percent_of_modes": [0, 1, 2, 4, 7, 15, 15, 11, 7, 5, 3, 7, 15, 6, 0]}, "mean_frequency_cm-1": 82, "debye_temperature_of_the_mean_frequency_K": 157, "widest_gap_cm-1": 0, "zero_point_energy_meV_per_atom": 15.2, "vibrational_free_energy_meV_per_atom": {"50 K": 13, "100 K": 4, "200 K": -31, "298 K": -78, "600 K": -266, "1000 K": -576}, "vibrational_entropy_J_per_K_mol_atoms": {"50 K": 11.2, "100 K": 24.7, "200 K": 40.8, "298 K": 50.6, "600 K": 67.9, "1000 K": 80.6}, "isochoric_heat_capacity_J_per_K_mol_atoms": {"50 K": 16.1, "100 K": 22.0, "200 K": 24.1, "298 K": 24.6, "600 K": 24.9, "1000 K": 24.9}, "isochoric_specific_heat_at_298_K_J_per_g_K": 0.125, "mean_on_site_force_constant_N_per_m": {"Au": 89}, "rms_displacement_along_one_axis_at_298_K_Å": {"Au": 0.107}, "rms_displacement_along_one_axis_at_0_K_Å": {"Au": 0.036}}, "measured": ["The measured heat capacity is 25.22 J/(K·mol of atoms), at 298 K, by isothermal calorimetry (Hawkins, thesis, 1970).", "The measured standard entropy is 47.69 J/(K·mol of atoms), at 298 K, from the measured heat capacity (Hawkins, thesis, 1970).", "A measured heat capacity is at constant pressure, and so tends to lie above one at constant volume. It also includes any share of the spins and of the conduction electrons.", "A measured entropy includes any share of the spins and of the conduction electrons, and what expansion adds, which a value at a fixed volume leaves out.", "Measured: Debye temperature 165 K (fcc).", "Measured: Debye temperature 165 K (compiled low-temperature limit).", "Measured: heat capacity 25.5 J/(mol K) (fcc, 273 to 373 K).", "Measured: heat capacity 25.5 J/(mol K), or 25.5 J/(K·mol of atoms) (298 K).", "Measured: heat capacity 25.5 J/(mol K), or 25.5 J/(K·mol of atoms) (fcc, 273 to 373 K).", "Measured: standard entropy 11.4 cal/(mol K) (298 K, third-law calorimetry).", "Measured: standard entropy 47.7 J/(K·mol of atoms) (298 K, third-law calorimetry).", "Measured: standard entropy 11.4 cal/(mol K), or 47.7 J/(K·mol of atoms) (298 K, third-law calorimetry)."], "structure": {"cell": {"a": 4.124}, "sites": [["Au", "4a", 0, 0, 0]], "relaxed_in": "r²SCAN", "starting_structure": "a measured one from the Crystallography Open Database"}, "ground_state": {"method": "r²SCAN", "program": "dft", "energy_above_hull_meV_per_atom": 0, "magnetic_order": "none"}, "notes_on_the_results": {"notes": ["The zone's boundary is listed only where a wave doubles the cell. The softest mode there moves the atoms mostly across the wavevector.", "The spectrum has no gap wider than 6 cm⁻¹."]}, "run_times": {"this_property": ["r²SCAN single point, 3 runs (1 atom, 24×24×24 k-mesh): 3 to 4 s each on 4 vCPUs (AMD EPYC), summing to 10 s.", "r²SCAN single point, 7 runs: from 8 s (2 atoms, 6,912 k-points) to 44 s (4 atoms, 3,456 k-points) on 16 vCPUs, summing to 3.3 min.", "phonopy, phonon spectrum and thermal properties from given force constants (1 atom): 2 s on 4 vCPUs (AMD EPYC).", "phonopy, phonon density of states from given force constants (1 atom): 2 s on 4 vCPUs (AMD EPYC).", "phonopy, phonon dispersion from given force constants (1 atom): 2 s on 4 vCPUs (AMD EPYC).", "Together these used 53 vCPU-minutes."]}}